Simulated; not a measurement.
{"formula": "HfTiCSe", "space_group": "P6_3mc", "property": "Bader charges", "method": {"name": "r²SCAN, with Bader's analysis of the density", "program": "our DFT code", "known_error": "In our tests on over 100 crystals, our DFT code's and VASP's mean charges of an element differed by 0.01 e in the median, and by about 0.3 e at most, in perchlorates, where our DFT code's match a calculation with all the electrons."}, "notes": ["A Bader charge is not an oxidation state: in a salt it's usually smaller, and in an alloy it also counts how the atoms share the space.", "Our own script averages the atoms' charges, and gives any maximum of the density on a bond between two like atoms of a non-metal or metalloid to those atoms.", "Electrons between the atoms, as in an electride, count as an atom's unless the density has a maximum there.", "The values leave out spin–orbit coupling."], "values": {"mean_charges_e": {"Hf": 1.82, "Ti": 1.6, "C": -2.17, "Se": -1.25}, "mean_basin_volumes_Å3": {"Hf": 12.4, "Ti": 9.3, "C": 14.5, "Se": 22.6}}, "structure": {"cell": {"a": 3.362, "c": 12.003}, "sites": [["Hf", "2b", "1/3", "2/3", 0], ["Ti", "2b", "1/3", "2/3", 0.3121], ["C", "2a", 0, 0, 0.401], ["Se", "2b", "1/3", "2/3", 0.6618]], "relaxed_in": "r²SCAN", "starting_structure": "a calculated one from the Open Quantum Materials Database"}, "ground_state": {"method": "r²SCAN", "program": "our DFT code", "energy_above_hull_meV_per_atom": 12, "magnetic_order": "none"}, "run_times": {"this_property": ["Our DFT code, r²SCAN single point with Bader charges (8 atoms, 1,125 k-points): 31 s on 4 vCPUs (AMD EPYC)."]}}